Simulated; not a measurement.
{"film": "amorphous InGaZnO₄ (cooled at 270 K/ps)", "defect": "an oxygen vacancy", "method": "Plane-wave PAW DFT in VASP 6.6.1, with the potentials In_d, Ga_d_GW, Zn, O and H, at 450 eV, in a periodic amorphous cell of about 72 metal atoms, made self-consistent at the one k-point (¼, ¼, ¼). Each run begins with a rough one in PBEsol, which in a charged cell gives a BRMIX warning, as it starts from neutral atoms. Every run is a single point at a structure that r²SCAN relaxed in our DFT code, in a cell that a learned potential had quenched. A defect's structure is a minimum from a search about one site. It needn't be the lowest there, nor its charge the stable one. The cell has one defect for about 100 O, and a uniform background cancels any charge. Its O are matched to the perfect film's by the least movement, which also names any vacant site, and a distance from the defect is from the nearest of that site and its H. r²SCAN and LAK are meta-GGAs, and HSE06 is a screened hybrid. A quadrupole coupling, as NMR sees it, is C_Q = eQV_zz/h, where V_zz is the largest principal value in size of the electric field gradient at the nucleus, with the atoms at rest and no spin. η is that tensor's asymmetry, from 0 to 1, and near 1 the sign of C_Q means little. Q is 2.85783 for ²H, −25.58 for ¹⁷O, 772 for ¹¹⁵In, 107 for ⁷¹Ga and 122 for ⁶⁷Zn, in mb (Pyykkö, Mol. Phys. 116, 1328, 2018), the last good to 8%. The cores are frozen, so their polarisation is left out. The atoms described are any H, any hydroxyl's O, the nearest metal to any H on metal and, where electrons are trapped, the nearby metal or pair of metals whose spheres gain most s electrons in r²SCAN. Beside an H, those must also match the metals that hold the electrons in our DFT code. If that leaves no O or no metal, the most changed one is added, which is that within 4 Å whose 1s level the defect moves most, up or down. In, Ga and Zn count as bonded to O within 2.65, 2.35 and 2.5 Å, and to H within 2.45, 2.2 and 2.25, and H to O within 1.3.", "film's_making": "The film is modelled by 8 cubic, periodic and stoichiometric cells of 168 atoms, with no surface and no hydrogen of their own. A learned potential cooled each from a melt, at 270 K/ps from 1,900 to 700 K, at no pressure. r²SCAN relaxed the cells to zero pressure, though a cube keeps a shear stress of about 1 GPa, and aged them: it put a vacancy (neutral, and +2) or a proton at each O, or a hydride beside each metal atom, relaxed, undid that and relaxed again, and kept any form that was over 0.04 eV lower with no O–O or metal–metal bond. A wider search can still find lower ones. A sputtered or ALD film isn't made so, and its structure may differ.", "known_errors": "Against PySCF's r²SCAN with all electrons in 11 small molecules, the gradients at In, Ga and Zn were on average 10 to 12% too small with the usual potentials, and 2 to 4% with semicore ones, which free the next s and p shells. With either they were about 4% too small at O, and 3% too large at H. In four cells of amorphous InGaZnO₄, semicore potentials raised In's by 10%, Ga's by 9% and Zn's by 4%. No value here is corrected for that. In five defects' cells with the usual potentials, a cutoff of 600 eV or four k-points moved an element's in r²SCAN by under 1% on average. No larger cell was tried, and no second code has repeated a film.", "lab_check": "Against seven measured couplings of Zn, Ga and O in crystalline oxides and hydroxides, r²SCAN's median miss was 20%, which misses our bar of 15%, LAK's 20% and HSE06's 18%. r²SCAN's were 20 to 26% too small at three Ga, 43% at the one Zn, and up to 17% too large at three O. With semicore potentials, which we tried afterwards, its median miss was 18%. We found none at In or H, or in a film.", "series": "Quadrupole couplings: oxygen vacancies in amorphous InGaZnO₄ (cooled at 270 K/ps)", "cell": {"name": "cell 3, site 167", "atoms_with_no_defect": "In24 Ga24 Zn24 O96", "side_Å": 13.01, "film's_density_g/cm³": 5.75}, "charge": "0", "metals_about_the_vacant_site_in_the_perfect_film": "In2Zn2", "atoms_within_4_Å_of_the_defect_or_described_below,_by_their_numbers_in_this_cell,_xyz_in_Å": "the vacant site: 0.00 0.00 0.00; Zn 65: 1.45 0.29 0.18; Zn 67: -1.01 1.10 1.14; In 7: -0.58 -1.76 0.33; In 20: -0.93 0.53 -2.14; O 112: -1.77 1.85 -0.67; O 139: -2.15 -1.16 -1.19; O 148: -2.33 -0.42 1.53; O 122: 0.37 2.74 0.70; O 155: 0.71 -0.57 -2.84; O 150: 2.43 -0.06 1.84; O 77: 2.95 -0.87 -0.56; O 162: 0.43 2.17 -2.23; O 136: 0.67 -2.92 -1.23; O 157: 0.94 -2.78 1.45; Ga 26: -0.25 3.32 -0.99; O 119: 2.88 1.90 -0.51; Ga 31: -3.45 -0.81 0.12; In 5: 2.30 -1.71 -2.34; O 123: -1.35 2.13 2.81; O 118: -1.76 -3.46 0.60; Ga 34: 1.96 0.63 3.43", "nuclei": [{"nucleus": "¹⁷O of atom 139", "is": "the most changed O within 4 Å", "neighbours_(and_how_many_O_each_metal_has)": "Ga at 1.88 Å (4 O), In at 2.18 Å (6 O), In at 2.26 Å (5 O), In at 2.29 Å (5 O)", "from_the_defect_Å": 2.72, "in_the_perfect_film": "Ga at 1.87 Å (4 O), In at 2.14 Å (6 O), In at 2.25 Å (6 O), In at 2.33 Å (6 O)", "moved_from_there_Å": 0.12, "in_the_perfect_film_in_r²SCAN": {"C_Q_MHz": 2.68, "η": 0.77}, "C_Q_MHz": {"r²SCAN": 2.94, "LAK": 2.78, "HSE06": 3.02}, "η": {"r²SCAN": 0.54, "LAK": 0.59, "HSE06": 0.52}}, {"nucleus": "¹¹⁵In of atom 7", "is": "a metal with a share of the trapped electrons", "neighbours": "O at 2.08, 2.14, 2.26, 2.31 and 2.51 Å; nearest metal Zn at 2.89 Å", "from_the_defect_Å": 1.88, "in_the_perfect_film": "O at 2.02, 2.08, 2.13, 2.25, 2.31 and 2.45 Å; nearest metal Ga at 2.99 Å", "moved_from_there_Å": 0.23, "s_electrons_gained_in_r²SCAN": 0.06, "in_the_perfect_film_in_r²SCAN": {"C_Q_MHz": 357, "η": 0.82}, "C_Q_MHz": {"r²SCAN": 310, "LAK": 310, "HSE06": 329}, "η": {"r²SCAN": 0.65, "LAK": 0.69, "HSE06": 0.68}}, {"nucleus": "⁶⁷Zn of atom 65", "is": "a metal with a share of the trapped electrons", "neighbours": "O at 1.96, 2.03 and 2.26 Å; nearest metal Zn at 2.76 Å", "from_the_defect_Å": 1.49, "in_the_perfect_film": "O at 1.87, 1.96, 2.00 and 2.01 Å; nearest metal In at 3.08 Å", "moved_from_there_Å": 0.41, "s_electrons_gained_in_r²SCAN": 0.05, "in_the_perfect_film_in_r²SCAN": {"C_Q_MHz": -21.8, "η": 0.78}, "C_Q_MHz": {"r²SCAN": -16.2, "LAK": -17.5, "HSE06": -17.5}, "η": {"r²SCAN": 0.97, "LAK": 0.91, "HSE06": 0.92}}], "other_atoms_within_4_Å": {"columns": "the atom (and its neighbours), its distance from the defect in Å, C_Q in MHz in the perfect film in r²SCAN, the same here in r²SCAN, LAK and HSE06, and η here in r²SCAN", "rows": ["Zn 67 (4 O, was 5 O) 1.88 21.5 19.1 19.4 19.3 0.11", "In 20 (5 O, was 6 O) 2.39 154 286 280 298 0.45", "O 112 (InGa2Zn) 2.65 1.96 2.28 2.21 2.37 0.70", "O 148 (InGaZn2) 2.82 2.47 3.39 3.13 3.49 0.24", "O 122 (In2GaZn) 2.85 2.26 -1.66 -1.69 -1.74 0.56", "O 155 (In3) 2.98 6.13 6.53 6.08 6.81 0.45", "O 150 (InGaZn) 3.05 5.00 4.87 4.45 5.08 0.74", "O 77 (In3Zn) 3.13 -2.55 -2.43 -2.28 -2.59 0.15", "O 162 (In2Ga) 3.14 4.54 4.63 4.26 4.88 0.42", "O 136 (In2GaZn) 3.24 -1.89 -1.74 -1.70 -1.76 0.93", "O 157 (InGa2) 3.27 3.87 4.23 4.02 4.32 0.29", "Ga 26 (5 O) 3.47 23.8 22.8 23.2 23.5 0.86", "O 119 (In3Zn) 3.49 3.33 3.30 2.99 3.56 0.83", "Ga 31 (4 O) 3.55 8.4 9.0 9.0 9.2 0.63", "In 5 (5 O) 3.70 292 -256 -253 -270 0.85", "O 123 (InZn3) 3.78 2.44 2.50 2.31 2.62 0.41", "O 118 (InGaZn) 3.92 -4.87 -5.01 -4.77 -5.20 0.96", "Ga 34 (4 O) 4.00 -17.1 -17.5 -17.5 -18.4 0.68"]}, "run_times": ["r²SCAN ground state, with core levels and field gradients, in VASP, 2 runs (167 to 168 atoms): 493 to 626 s each on 16 vCPUs (AMD EPYC).", "LAK ground state, with core levels and field gradients, in VASP (167 atoms): 1,013 s on 16 vCPUs (Intel Xeon).", "HSE06 ground state, with core levels and field gradients, in VASP (167 atoms): 2,906 s on 16 vCPUs (Intel Xeon)."]}